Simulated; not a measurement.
{"formula": "Li4FeRuO6", "space_group": "C2", "property": "band gap", "method": {"name": "HSE06, without phonons or spin–orbit coupling", "program": "dft", "known_error": "In our tests on 44 magnetic insulators of 3d metals, HSE06 missed the measured gap, mostly an edge of absorption, by 0.7 eV on average, and was usually too wide."}, "notes": ["Whether the gap is direct is judged in the zone of the magnetic cell, which is twice as large as the crystal's primitive cell and folds its bands.", "Excitations within a partly filled d shell can absorb light far below this gap.", "An atomic sphere holds only a third to three quarters of a 4d or 5d ion's spin.", "The remaining notes are on the crystal's structure and ground state.", "r²SCAN+U can choose the wrong magnetic order, or give one to a crystal that really has none."], "caution": "Some of these results are doubtful; see the notes after them.", "structure": {"cell": {"a": 5.096, "b": 8.797, "c": 5.078, "beta": 109.84}, "sites": [["Li", "2a", 0, 0, 0], ["Li", "2a", 0, 0.3205, 0], ["Li", "2a", 0, 0.6563, 0], ["Li", "2b", 0, 0.1594, 0.5], ["Fe", "2b", 0, 0.8263, 0.5], ["Ru", "2b", 0, 0.4923, 0.5], ["O", "4c", 0.2267, 0.6558, 0.7347], ["O", "4c", 0.2406, 0.4863, 0.2707], ["O", "4c", 0.2468, 0.3377, 0.7319]], "relaxed_in": "r²SCAN+U (U = 2.5 eV on Fe)", "starting_structure": "a calculated one from the Open Quantum Materials Database"}, "values": {"band_gap_eV": 2.52, "gap_type": "direct", "least_direct_gap_eV": 2.52, "sizes_of_the_largest_moments_within_atomic_spheres_μB": {"Fe": 4.0, "Ru": 1.68}}, "ground_state": {"method": "r²SCAN+U", "program": "dft", "energy_above_hull_meV_per_atom": 1, "band_gap_eV": 1.38, "magnetic_order": "antiferromagnetic"}, "notes_on_the_results": {"notes": ["HSE06 can hold up moments and open a false gap in a compound of a 4d or 5d metal that is really a metal, as many ruthenates and molybdates are.", "The remaining notes are on the crystal's structure and ground state.", "The ground state leaves out spin–orbit coupling, which is strong on Ru, and can change or remove the moments, and with them the order and any gap."]}, "run_times": {"this_property": ["HSE06 single point with band energies (24 atoms, 32 k-points, bands at 4 k-points, spin-polarised): 66 s on 16 vCPUs (Intel Xeon)."]}}